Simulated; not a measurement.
{"formula": "ZrCoP", "space_group": "Pnma", "property": "band gap", "method": {"name": "HSE06, without phonons or spin–orbit coupling", "program": "dft", "known_error": "In our tests HSE06 closed several narrow gaps, of up to 0.3 eV, and an optical one of 0.75 eV. A zero can also be false where the real crystal has a lower symmetry."}, "values": {"band_gap_eV": 0.0}, "structure": {"cell": {"a": 6.317, "b": 3.685, "c": 7.108}, "sites": [["Zr", "4c", 0.0174, 0.25, 0.1844], ["Co", "4c", 0.1369, 0.25, 0.5605], ["P", "4c", 0.2759, 0.25, 0.8889]], "relaxed_in": "r²SCAN", "starting_structure": "a calculated one from the Materials Project"}, "ground_state": {"method": "r²SCAN", "program": "dft", "energy_above_hull_meV_per_atom": 0, "band_gap_eV": 0.0, "magnetic_order": "none"}, "notes_on_the_results": {"notes": ["The valence and conduction bands overlap, by at least 0.28 eV."]}, "run_times": {"this_property": ["HSE06 single point with band energies (12 atoms, 108 k-points, bands at 9 k-points): 2.1 min on 16 vCPUs (AMD EPYC)."]}}